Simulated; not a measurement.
{"formula": "Cu2HgSnSeS3", "space_group": "Cm", "property": "point defect", "of": {"defect": "F on S's site", "site": ["S", "2a", 0.8892, 0, 0.7654]}, "method": {"name": "r²SCAN supercell at one k-point, searched from several starting structures in PBEsol, corrected for its size, and set against HSE06's band edges", "program": "VASP 6.6.1, with our DFT code for the band edges and the permittivity, and pydefect 0.10.1 for the correction", "known_error": "Twenty donors' levels were 0.15 eV from measured ones on average, but the seven deeper than 0.1 eV were 0.4 off and the worst 1.4; formation energies were 0.5 eV off for Schottky and Frenkel pairs, nearly all in halides, and a like calculation of neutral oxygen vacancies was 0.8 eV off; those tests had no host whose gap r²SCAN closes."}, "notes": ["Charges from +1 to −3 were calculated, in a supercell of 48 atoms whose images lie 10.5 Å apart. There, at one mean-value k-point, away from Γ, VASP relaxed 20 defect structures with PBEsol, and then, with r²SCAN, the best at each charge that the defect held. A relaxation stops, often at its first step in the second functional, once it is predicted to gain under 4 meV more in the first or 8 meV in the second, and that gain is counted. One that runs out of steps may have up to 50 meV left. The size correction (after Kumagai and Oba) uses a static permittivity of 14.2 to 17.0 by axis, from our DFT code's perturbation theory with r²SCAN. That functional gives this crystal next to no gap, so the permittivity is a rough one, from a coarse k-mesh that avoids the points of high symmetry. Of two sites it is on the one that is lowest at a charge of +1, by 0.03 eV in PBEsol. Its other charges were started only there, and on another site its levels may differ.", "F₂ is taken as no richer than at 1000 K and 1 bar, and all else is at 0 K.", "The remaining notes are on the crystal's structure and ground state.", "r²SCAN puts Cu's and Ag's filled d levels too high, so such a compound's gap is typically 0.6 to 1.1 eV too narrow, and can close."], "caution": "Some of these results are doubtful; see the notes after them.", "values": {"host_band_gap_eV": 0.62, "stable_charges": [1, -1], "further_charges_may_be_stable": true, "transition_levels": [{"charges": "+1/-1", "above_valence_band_eV": 0.57, "below_conduction_band_eV": 0.05}], "formation_energy_with_fermi_level_at_valence_band_top_eV": {"+1": 0.61, "-1": 1.75, "-2": 3.3}, "formation_energy_with_fermi_level_in_mid_gap_eV": 0.92, "growth_for_these_energies": {"favours_the_defect": "most", "chemical_potentials_from_elements_at_0_K_eV": {"F": -3.41, "S": -0.59}, "in_equilibrium_with": ["the phases into which the crystal would decompose, in its place", "elemental Hg", "solid HgSe from the Materials Project", "solid SnS from the Materials Project", "solid SnF₂ from the Materials Project", "solid SnSe from the Materials Project"]}}, "structure": {"cell": {"a": 7.993, "b": 7.996, "c": 6.811, "beta": 125.59}, "sites": [["Cu", "4b", 0, 0.2354, 0], ["Hg", "2a", 0.4927, 0, 0.4815], ["Sn", "2a", 0.9855, 0, 0.4834], ["Se", "2a", 0.3779, 0, 0.7762], ["S", "2a", 0.8892, 0, 0.7654], ["S", "4b", 0.351, 0.2607, 0.2053]], "relaxed_in": "r²SCAN", "starting_structure": "a calculated one from the Open Quantum Materials Database"}, "ground_state": {"method": "r²SCAN", "program": "our DFT code", "energy_above_hull_meV_per_atom": 26, "magnetic_order": "none"}, "notes_on_the_results": {"notes": ["Aligned by the mean electrostatic potential, HSE06's valence-band top lies 0.58 eV below r²SCAN's, and its conduction-band bottom level with r²SCAN's, whose gap is 0.04 eV with the supercell's settings. Since its bands meet or nearly do, r²SCAN's edges needn't be the same states as HSE06's, so whatever rests on them is rough. Spin–orbit coupling is left out, and may narrow that gap by up to a few tenths of an eV. Unless it is said below, a deep level stays put while those edges move, so its depth changes by that edge's shift.", "The level (+1/−1) takes more than one electron at once, but there the charge 0 lies 0.04 eV higher by a hydrogen-like estimate, so near that a negative U isn't shown.", "At a charge of +1, it has 1 Sn at 1.99 Å and 1 Hg at 2.64 Å, where S had 2 Cu at 2.29 Å, 1 Sn at 2.45 Å and 1 Hg at 2.58 Å (of which 2 Cu are now 3.48 to 3.54 Å away), and lies 0.8 Å off the site. At a charge of −1, it has 2 Cu at 2.25 Å and 1 Sn at 2.29 Å, where S had 2 Cu at 2.29 Å, 1 Sn at 2.45 Å and 1 Hg at 2.58 Å (of which 1 Hg is now 3.01 Å away), and lies 0.9 Å off the site.", "These energies put the crystal 26 meV per atom above its competing phases of other formulas, which is within the functional's error, so it is taken as level with them, which narrows the chemical potentials' range or fixes them.", "With the Fermi level at the valence-band top, the formation energy is 4.98 eV at a charge of −3. By these runs that charge is never stable, and in a larger cell the defect may not keep it.", "At a charge of −2, where it isn't stable, the last carriers may be the band's own, which only so small a cell holds near the defect. The level (+1/−1) lies so near the conduction-band bottom that the charge −1 may not be stable. Only the nearest neighbours are listed, so longer bonds may be left out."]}, "run_times": {"this_property": ["Our DFT code, r²SCAN single point (8 atoms, 60 k-points): 6 s on 4 vCPUs (AMD EPYC).", "Our DFT code, HSE06 single point with band energies, 2 runs (8 atoms, 80 k-points): 1.7 min (bands at 5 k-points) and 2.6 min (bands at 2 k-points) on 16 vCPUs (Intel Xeon).", "Our DFT code, HSE06 single point (8 atoms, 80 k-points): 80 s on 16 vCPUs (Intel Xeon).", "Our DFT code, r²SCAN single point with band energies (8 atoms, 5×5×5 k-mesh, bands at 4 k-points): 12 s on 4 vCPUs (AMD EPYC).", "Our DFT code, r²SCAN DFPT permittivity and Born charges with their ground state (8 atoms, 48 k-points): 3.1 min on 16 vCPUs (Intel Xeon).", "Our DFT code, r²SCAN DFPT Γ-point phonons with their ground state (8 atoms, 48 k-points): 11 min on 16 vCPUs (Intel Xeon).", "pydefect, finite-size charge corrections, 24 runs: 2 to 4 s each on 4 vCPUs (AMD EPYC), summing to 52 s.", "Its runs, timed or not, include those on the perfect crystal, and any on an element, but not those behind its hull of competing phases."]}}